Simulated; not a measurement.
{"formula": "MgRu2Ga2", "space_group": "P4/mbm", "property": "Mössbauer parameters", "of": {"nucleus": "99Ru"}, "method": {"name": "r²SCAN", "program": "dft", "known_error": "In our tests its isomer shifts missed 11 measured ones by 0.06 mm/s on average, of a range of 1.9."}, "notes": ["The parameters are for atoms at rest. Velocities are for the γ ray of 89.4 keV. The coupling is eQVzz, for the excited level's tabulated quadrupole moment Q of +231 mb (Stone, IAEA, INDC(NDS)-0833, 2021).", "The isomer shift is against Ru metal, from the density at the nucleus by a straight line that is fitted to the measured shifts of 11 sites. Four of those are complex ions, which we calculated in salts of our own choice. We haven't compared this nucleus's calculated couplings with measured ones."], "values": {"sites": {"Ru": {"isomer_shift_mm_per_s": -0.62, "quadrupole_coupling_mm_per_s": 0.16, "Vzz_1e21_V_per_m2": 2.02, "asymmetry": 0.77, "Vzz_axis": "at right angles to c"}}}, "structure": {"cell": {"a": 6.88, "c": 3.17}, "sites": [["Mg", "2a", 0, 0, 0], ["Ru", "4g", 0.1479, 0.6479, 0], ["Ga", "4h", 0.3521, 0.8521, 0.5]], "relaxed_in": "r²SCAN", "starting_structure": "a calculated one from the Alexandria database"}, "ground_state": {"method": "r²SCAN", "program": "dft", "energy_above_hull_meV_per_atom": 57, "magnetic_order": "none"}, "notes_on_the_results": {"notes": ["By Löwdin's projections, Ru's d orbitals hold 7.72 electrons, and dxy + dx²−y² − (dxz + dyz)/2 − dz² is −0.31, with z along the axis of Vzz. These counts move charge from anions to cations, so they compare only between sites with like neighbours, and to about 0.03 electron. A positive imbalance makes Vzz more positive, but uneven p orbitals, which aren't counted, often outweigh it.", "The remaining notes are on the crystal's structure and ground state.", "The crystal lies 57 meV per atom above another structure of this formula, one from OQMD in space group P4/mbm too but with its atoms arranged differently."]}, "run_times": {"this_property": ["r²SCAN single point with electric field gradients (10 atoms, 2,600 k-points): 15 s on 16 vCPUs (Intel Xeon).", "r²SCAN single point with electric field gradients (10 atoms, 1,274 k-points): 37 s on 4 vCPUs (Intel Xeon).", "r²SCAN single point (10 atoms, 550 k-points): 40 s on 4 vCPUs (Intel Xeon).", "Together these used 9.1 vCPU-minutes."]}}